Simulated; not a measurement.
{"formula": "Fe6Zn2CN", "space_group": "C2/m", "property": "plasma frequency and Fermi velocity", "method": {"name": "r²SCAN", "program": "The DFT code and BoltzTraP2 26.3.1", "known_error": "In our tests on 28 metals, its plasma frequencies missed the measured ones by 13% in the median and were mostly too high, most of all in the magnets Fe and FeSn, at 1.7 and 2.6 times the measured."}, "notes": ["BoltzTraP2 interpolated the bands from 1932 irreducible k-points. The sums over the Fermi surface are at 300 K, without spin–orbit coupling. The plasma frequency is Drude's, unscreened. All electrons are taken to have one mean free path λ, which isn't calculated. Correlations that make electrons heavier are left out.", "These are the figures of the magnetic order that is given, and can change much with that order.", "The remaining notes are on the crystal's structure and ground state.", "r²SCAN can give a metal moments that are too large, or that the real one lacks, and can choose the wrong order."], "caution": "The crystal's structure or ground state is in some doubt; see the notes after the results.", "structure": {"cell": {"a": 5.55, "b": 5.291, "c": 7.66, "beta": 93.73}, "sites": [["Fe", "4e", 0.25, 0.25, 0], ["Fe", "4f", 0.25, 0.25, 0.5], ["Fe", "4i", 0.0012, 0, 0.7496], ["Zn", "4i", 0.498, 0, 0.2474], ["C", "2a", 0, 0, 0], ["N", "2c", 0, 0, 0.5]], "relaxed_in": "r²SCAN", "starting_structure": "a calculated one, made by putting other elements into a structure from the Materials Project or the Crystallography Open Database and relaxing it with the learned potential PET-OMat"}, "values": {"plasma_frequency_eV": 2.31, "rms_fermi_velocity_1e5_m_per_s": 2.07, "resistivity_times_mean_free_path_1e-16_ohm_m2": 20.4, "lowest_plasma_frequency_eV": 2.06, "highest_plasma_frequency_eV": 2.63, "resistivity_times_mean_free_path_along_best_axis_1e-16_ohm_m2": 15.3, "resistivity_times_mean_free_path_along_worst_axis_1e-16_ohm_m2": 25.4}, "ground_state": {"method": "r²SCAN", "program": "dft", "energy_above_hull_meV_per_atom": 62, "magnetic_order": "antiferromagnetic"}, "notes_on_the_results": {"notes": ["The plasma frequency is 2.63 eV at 23° from [10−1], 2.19 at 4° from [101] and 2.06 along b, with a root mean square of 2.31. On their own k-mesh, these sums have 0.54 states per eV and atom at the Fermi level.", "The resistivity times λ is 15.3 × 10⁻¹⁶ Ω m² at 22° from [10−1], 23.6 at 4° from [101] and 25.4 along b, with a harmonic mean of 20.4.", "The remaining notes are on the crystal's structure and ground state.", "The crystal's relaxation began in space group P4/mmm with 10 atoms in the primitive cell, and didn't keep that symmetry.", "Against the structure on which the magnetic orders were first compared, the lowest one's relaxation strains the crystal by up to 5.2%."]}, "run_times": {"this_property": ["r²SCAN single point with band energies, 12 runs (20 atoms, 392 k-points, spin-polarised): from 55 s (bands at 104 k-points) to 1.8 min (bands at 320 k-points) on 16 vCPUs (AMD EPYC), summing to 15 min.", "BoltzTraP2, band interpolation and Boltzmann transport, 4 runs (20 atoms): from 4 s (14 bands, 268 irreducible k-points) to 17 s (16 bands, 1,932 irreducible k-points) on 4 vCPUs (AMD EPYC), summing to 34 s.", "Together these used 4.1 vCPU-hours."]}}